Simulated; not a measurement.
{"formula": "CsGdHgTe3", "space_group": "Cmcm", "property": "refractive index and optical absorption", "method": {"name": "r²SCAN+rVV10 by independent particles, moved to HSE06's gap, without excitons, local fields, phonons or spin–orbit coupling", "program": "dft", "known_error": "We have no test on magnets, and in our tests on 54 other crystals with direct gaps over 1.2 eV, it missed the refractive index measured below the gap by 3% on average."}, "notes": ["The onsets share the error of HSE06's gap. In our tests on 150 semiconductors to which it gave 1 to 4 eV, HSE06 missed the measured gap by 0.3 eV on average, and was up to about 1 eV too narrow in ionic ones.", "The remaining notes are on the crystal's structure and ground state.", "The gap in r²SCAN+rVV10 is typically 20 to 30% too narrow, by our tests.", "With spin–orbit coupling a gap in r²SCAN+rVV10 is usually too narrow, so it needn't be nearer the real one than the gap without.", "r²SCAN+rVV10 can choose the wrong magnetic order, or give one to a crystal that really has none."], "caution": "Some of these results are doubtful; see the notes after them.", "structure": {"cell": {"a": 4.509, "b": 16.68, "c": 11.799}, "sites": [["Cs", "4c", 0, 0.25, 0.25], ["Gd", "4a", 0, 0, 0], ["Hg", "4c", 0, 0.5445, 0.25], ["Te", "4c", 0, 0.9351, 0.25], ["Te", "8f", 0, 0.3731, 0.5444]], "relaxed_in": "r²SCAN+rVV10", "starting_structure": "a calculated one, made by putting other elements into a structure from the Materials Project or the Crystallography Open Database and relaxing it with the learned potential PET-OMat"}, "values": {"refractive_index_at_long_wavelengths": 2.69, "electronic_permittivity": 7.22, "refractive_index_at_589_nm": 3.14, "refractive_index_at_589_nm_by_polarisation": {"along a": 3.15, "along b": 2.92, "along c": 3.35}, "birefringence_at_long_wavelengths": 0.255, "birefringence_at_589_nm": 0.427, "abbe_number": null, "onset_of_direct_absorption_at_1_per_μm_eV": 1.91, "onset_above_band_gap_eV": 0.16, "onset_of_direct_absorption_at_10_per_μm_eV": 2.59, "direct_absorption_at_589_nm_per_μm": 3.3, "efficiency_of_an_ideal_solar_cell_0.5_μm_thick_by_direct_absorption_percent": 23.7}, "ground_state": {"method": "r²SCAN+rVV10", "program": "dft", "energy_above_hull_meV_per_atom": 0, "magnetic_order": "antiferromagnetic"}, "notes_on_the_results": {"notes": ["Every transition is moved up by 0.39 eV, which makes the least direct gap 1.75 eV, as in HSE06. That is also its band gap.", "The transition across r²SCAN+rVV10's least direct gap is allowed: its Kane energy 2|p|²/m is 1.10 eV, as a mean over polarisations (3.3 along a, 0.00 along b and 0.00 along c).", "Some polarisation reaches 1 per μm at 1.78 eV, and at 2.10 eV all of them do, a spread of 0.32 eV. By axis, it is first reached at 1.78 eV along a, 2.10 eV along b and 1.94 eV along c.", "Up to 9 eV, the mean ε₂, smoothed by 0.1 eV, has peaks of 10 at 3.7 eV, 8.4 at 4.9 eV and 8.0 at 6.1 eV.", "Light of 589 nm lies above the direct gap, so the index there is the real part of a complex one, which we haven't tested and which can change fast with the wavelength. The mean index rises by 0.2627 from 656 to 486 nm, for an Abbe number of 8.2, which doesn't count, since the crystal absorbs at or near those wavelengths.", "Sunlight (AM1.5G) offers 21.1 mA/cm² above the band gap of 1.75 eV, of which a film 500 nm thick on a mirror, with no reflection at its front, absorbs 17.8. With only the radiative loss of a perfect absorber with that gap, a film's efficiency would be 23.7%.", "In a magnet one shift for all transitions is crude, and those within an ion's own shell, which colour many such crystals, are missing. If p, d or f levels of Hg and Te form a band edge, spin–orbit coupling mixes them, which can shrink the spread between polarisations. r²SCAN+rVV10 misplaces the f levels of Gd, so the transitions from or to them are unreliable.", "Spin–orbit coupling, which is left out, narrows the band gap by an estimated 0.21 eV, and may move the onsets by as much. The absorption at 589 nm could then be much stronger.", "The remaining notes are on the crystal's structure and ground state.", "The ground state's band edges weren't searched for again with spin–orbit coupling, so its gap with that may be too wide."]}, "run_times": {"this_property": ["HSE06 single point with band energies (24 atoms, 8 k-points, bands at 5 k-points, spin-polarised): 36 s on 32 vCPUs (AMD EPYC).", "PBEsol+U single point (24 atoms, 4 k-points, spin-polarised): 13 s on 4 vCPUs (AMD EPYC).", "HSE06 single point (24 atoms, 8 k-points, spin-polarised): 26 s on 32 vCPUs (AMD EPYC).", "r²SCAN+rVV10 single point with independent-particle optics (24 atoms, 72 k-points, 387 bands, k·p interpolation between the k-points, spin-polarised): 11 min on 16 vCPUs (Intel Xeon).", "r²SCAN+rVV10 single point with independent-particle optics (24 atoms, 72 k-points, 1 k-point for the optics, 89 empty bands, spin-polarised): 3.8 min on 16 vCPUs (AMD EPYC).", "Together these used 4.6 vCPU-hours."]}}